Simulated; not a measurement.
{"material": "amorphous Mg₅₀Si₅₀ oxynitride with 40% N", "nominal_atomic_percent": {"Mg": 22.22, "N": 22.22, "O": 33.33, "Si": 22.22}, "how_its_cells_were_made": "The learned potential PET-MAD-S 1.6 cooled 6 melts of about 99 atoms (starting temperature 3700 to 4000 K) at 82 to 87 K/ps, with its pressure corrected to DFT's, to 45% of their starting temperature, and then to 300 K in a few ps. VASP, in r²SCAN+rVV10 without spin, then relaxed each glass's atoms and volume at 0 K. Springs kept the hot anions from pairing. So fast a quench leaves more disorder than a real glass has, and the composition may really crystallise or unmix.", "cells": 6, "density": {"method": "The volume that VASP's r²SCAN+rVV10 gave after the learned potential's quench.", "known_error": "It was 4% from the measured density (root mean square) in 45 oxide glasses and dense films.", "g_per_cm3": 2.89}, "thermal_conductivity": {"method": "Calculated by the harmonic theory of Allen and Feldman, in r²SCAN+rVV10 without spin, by our plane-wave PAW DFT code. That relaxed each cell's atoms again at its volume, to 0.003 eV/Å, and found its force constants by perturbation theory, at 500 eV and Γ. They were interpolated to 4×4×4 wavevectors, with the long-ranged forces of the Born charges. A mode's diffusivity sums its couplings to the others by the heat flux, and we gave that sum's delta function a Gaussian's standard deviation of 1.5 meV, which is four spacings of the lower half of the modes. The modes have Bose–Einstein statistics, and the structure is frozen at every temperature. Anharmonicity, the long free paths of sound waves, any electrons' heat and a film's interfaces are left out.", "known_error": "It usually reads low, and it failed its check on films. For about 55 bulk oxide glasses at room temperature, it gave a median 0.8 of the measured value, and 0.65 to 1.1 for eight in ten. About a quarter of those were measured as diffusivities, which we multiplied by our own heat capacities. For 19 oxide and nitride films the median was 0.8 too, but that range was 0.5 to 1.6, and it predicted the changes between one laboratory's films no better than assuming none. In–Zn and In–Ga–Zn oxides read 0.45 to 0.75, and no oxide of Hf or Zr could be checked. Other temperatures are nearly unchecked, and the cold values can be much lower still, as Si₃N₄'s was at 100 K.", "numerical_tests": "In tests on three to fourteen oxide cells each, other k-points, a higher cutoff or HSE06 moved the value at 300 K by under 2%. Twice the atoms moved Al₂O₃'s by 2%, and SiO₂'s by −1 ± 8%. VASP's force constants, with our own sum, agreed within 3% in two cells.", "at_300_k_w_per_m_k": 1.23, "its_standard_error_over_the_cells": 0.006, "by_cell_at_300_k_w_per_m_k": {"1": 1.21, "2": 1.25, "3": 1.23, "4": 1.23, "5": 1.23, "6": 1.22}, "thermal_diffusivity_at_300_k_mm2_per_s": 0.536, "by_temperature_w_per_m_k": {"100 K": 0.533, "150 K": 0.805, "200 K": 0.996, "250 K": 1.13, "300 K": 1.23, "400 K": 1.35, "500 K": 1.43, "600 K": 1.47}}, "minimum_thermal_conductivity": {"method": "Cahill and Pohl's formula, for comparison, with the speeds of sound from Voigt's averages of VASP's r²SCAN+rVV10 elastic constants. For those a learned potential proposed how the ions follow a strain.", "known_error": "For about 75 oxides and nitrides, the value at 300 K was a median 1.0 times the measured one, and 0.7 to 1.6 for eight in ten. Such cells' Young's moduli average about a fifth under the measured ones, so the speeds are probably a tenth low.", "longitudinal_and_transverse_speeds_km_per_s": [7.76, 4.33], "at_300_k_w_per_m_k": 1.4, "at_high_temperature_w_per_m_k": 1.8}, "thermodynamics": {"method": "Our harmonic sums over the same r²SCAN+rVV10 modes of our DFT code, at constant volume.", "known_error": "They weren't checked against measurements. They leave out anharmonicity, expansion, the glass transition and the configurational entropy.", "heat_capacity_j_per_g_k": {"100 K": 0.246, "150 K": 0.423, "200 K": 0.573, "250 K": 0.695, "300 K": 0.793, "400 K": 0.932, "500 K": 1.02, "600 K": 1.08}, "vibrational_entropy_at_300_k_j_per_k_and_mole_of_atoms": 13.7, "zero_point_energy_mev_per_atom": 93.1}, "vibrations": {"method": "Our sums over the same harmonic r²SCAN+rVV10 modes and Allen–Feldman diffusivities of our DFT code, with the cells pooled. A participation ratio is 1 where all atoms share a mode's energy equally.", "known_error": "They weren't checked against measurements. In four cells of various glasses, VASP's wavenumbers agreed within about 5 cm⁻¹ (root mean square). So small a cell describes the lowest band poorly, and overstates a localised mode's participation ratio.", "columns": ["per cent of the modes", "their mean diffusivity in mm²/s", "per cent of the conductivity at 300 K", "their mean participation ratio at Γ", "per cent of the infrared intensity at Γ, by the Born charges of every cell"], "by_wavenumber_per_cm": {"0 to 100": [2.7, 1.297, 10.1, 0.31, 0.6], "100 to 200": [11.7, 0.777, 25.5, 0.43, 2.2], "200 to 300": [15.1, 0.623, 24.5, 0.43, 4.4], "300 to 400": [14.5, 0.536, 18.1, 0.46, 6.6], "400 to 500": [13.2, 0.415, 11.0, 0.47, 9.6], "500 to 600": [10.9, 0.298, 5.6, 0.4, 11.8], "600 to 700": [6.9, 0.199, 1.9, 0.25, 7.2], "700 to 800": [5.4, 0.155, 0.9, 0.19, 9.4], "800 to 900": [5.8, 0.16, 0.8, 0.15, 16.0], "900 to 1000": [7.3, 0.206, 1.0, 0.18, 19.7], "1000 to 1100": [4.9, 0.246, 0.6, 0.14, 9.4], "1100 to 1200": [1.3, 0.118, 0.1, 0.04, 2.7], "1200 to 1300": [0.2, 0.04, 0.0, 0.02, 0.5]}}, "dielectric_response": {"method": "Perturbation theory in r²SCAN+rVV10 by our DFT code, on a shifted 2×2×2 mesh, with the ions' part from the harmonic modes at Γ. One soft mode can dominate that part in a cell, so these are medians over every cell.", "known_error": "These weren't themselves checked against measurements. In 356 oxide cells both constants were a median 2% above those of a method in VASP, whose static constant erred by about 25% against measured oxides. That one was 1.6 to 1.8 times too high for five of nine films with much La or Zr, and only 0.4 to 0.6 of the four highest measured constants, those of Nb₂O₅, SrTa₂O₆, LaLuO₃ and a bismuth borate.", "electronic_dielectric_constant": 3.18, "static_dielectric_constant": 8.97, "mean_born_charges_e": {"Mg": 2.03, "N": -2.22, "O": -1.89, "Si": 3.01}}, "run_times": ["r²SCAN+rVV10 relaxation, perturbation theory with a field and Allen–Feldman sums in our DFT code, 6 runs (99 atoms): 381 to 489 s each on 16 vCPUs (AMD EPYC)."]}